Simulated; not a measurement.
{"subject": "Diffusion of one Al adatom on Si(100)-(2×1), with one H on each dimer atom", "series": ["Adatoms on Si(100)-(2×1), with one H on each dimer atom, in which the adatom changes"], "substrate": "The cell has H₂₄Si₅₆ and one adatom, in 10.87 × 10.87 Å at 90°, and is 25.8 Å high. The slab was cut from the bulk crystal, with 7 atomic layers and an H-capped back. The lowest 2 layers and their H are held. Its lattice constants are r²SCAN+rVV10's. This is the flat monohydride, whereas a wafer that was last cleaned in HF is rougher and richer in H. The clean slab was relaxed in each semilocal method, also from one random shake, which found nothing lower by over 0.02 eV.", "method": {"r²SCAN+rVV10": "Plane-wave PAW in the DFT code, with a cutoff of 510 eV (the middle of a smooth one), 2 × 2 k-points shifted off Γ, Gaussian smearing of 0.01 eV extrapolated to zero, and a dipole correction. Spin is collinear, with a free moment. Each site and saddle is converged to 0.03 eV/Å on DFT's own forces, and each saddle's DFT curvature along its path is negative or nearly zero, unless a doubt says otherwise. Forces had an SCF tolerance of 1e-6 eV an atom, which is looser than the default. Each energy had the default, and the program's search for lower electronic states.", "rev-vdW-DF2": "Converged in the same way in the same cell, with a cutoff of 510 eV. r²SCAN+rVV10's points didn't give its barriers, so it had a search of its own, from those paths.", "PBEsol": "Converged in the same way in the same cell, with a cutoff of 510 eV. r²SCAN+rVV10's points didn't give its barriers, so it had a search of its own, from those paths.", "HSE06+D3(BJ)": "Single points on r²SCAN+rVV10's structures, at 510 eV, with the search for lower electronic states. D3 has its published weights, under which its coefficients can jump along a path, so the barriers are HSE06's without it. Only each route's highest saddle was repeated.", "search": "The learned potential PET-MAD-S v1.6.0, corrected to this case's 33 r²SCAN+rVV10 points, proposed the structures. From 15 unlike places it found 2 sites and traced 3 paths between sites. Exchange with the surface's atoms isn't covered. Every energy here is DFT's, but which sites a saddle joins, and the stability of each point in other directions, rest on that corrected potential. Routes that stop at a minimum beneath the surface weren't sought.", "left_out": "The energies have no zero-point or thermal part, and no spin–orbit coupling. The cell is neutral, and the surface has no defects but those named."}, "known_errors": ["Against 87 measured barriers on flat faces, mostly of metals, r²SCAN+rVV10's median error is 26% (0.08 eV), more often too high than too low, which misses our mark of 20%. Between cases that share an adatom or a substrate and differ by over 0.1 eV, it has the right order in 169 of 186 pairs, with a mean error of 47% of the mean difference. The measurements have errors too, and those of different laboratories sometimes differ severalfold. Only 9 of them aren't on metals (Ge(001), Si(001), TiO2(110), graphene), and there the median error is 31% (0.09 eV), or 26% in PBEsol.", "Against 26 measured adsorption energies of metal atoms, nearly all on metals, r²SCAN+rVV10's median error is 26% (0.53 eV; always guessing the measured median gives 15%), and it binds too strongly in 21. That misses our mark of 10%.", "A harder search from other starts, begun on another potential, was made for 19 random cases of this sort (4 slower ones, on the less symmetric faces above all, had not ended, and may do worse). It changed 1 of 18 barriers by over 0.03 eV (+0.12 eV), and 3 more had a value in only one of the searches. Rearranged structures are only met by chance, and it met one over 0.1 eV below the usual search's lowest in 4 of those cases. In one its lowest site was 0.1 eV (3%) lower.", "Thicker or wider slabs of this sort weren't tried with an adatom."], "meanings": "An adsorption energy is from the clean slab and the free atom, and is negative where the atom binds. A barrier for hopping is the highest saddle on the lowest route that was found from the adatom's lowest site to a copy of it, less that site's energy. A structure counts as rearranged, and not as a site, if an atom of the slab has left its place, or if the adatom lies over 2 Å below where it would touch the slab from above (by covalent radii). Hydrogen isn't counted in that height, and at a site the hydrogens may have turned, and one may have left its atom, by up to 4.2 Å.", "doubts": ["Some of these results are doubtful; see the notes after them."], "energies_eV": {"barrier for hopping, in the easiest direction": {"r²SCAN+rVV10": 0.087, "rev-vdW-DF2": 0.089, "PBEsol": 0.099, "HSE06": 0.101}, "barrier for hopping, in any other direction": {"r²SCAN+rVV10": 0.333, "rev-vdW-DF2": 0.296, "PBEsol": 0.524, "HSE06": 0.238}, "adsorption energy at the search's lowest site": {"r²SCAN+rVV10": -1.241, "rev-vdW-DF2": -1.203, "PBEsol": -1.775, "HSE06+D3(BJ)": -1.329}, "adsorption energy in a structure with a surface bond to H opened": {"r²SCAN+rVV10": -1.393, "rev-vdW-DF2": -1.274, "PBEsol": -1.529}}, "agreement_between_methods": ["The barrier for hopping spans 0.014 eV among these 4 methods, or 15% of their mean size.", "The adsorption energy spans 0.572 eV among these 4 methods, or 41% of their mean size.", "The adsorption energy in a structure with a surface bond to H opened spans 0.255 eV among these 3 methods, or 18% of their mean size.", "They agree on the sign of each energy that more than one of them gives."], "rates_per_second": {"about": "At 25, 100, 250 and 400 °C, for crossing one copy of that saddle from the site that its barrier counts from, by transition-state theory with no tunnelling or recrossing. Every method takes r²SCAN+rVV10's prefactors, which treat the adatom alone, on a held slab, as a quantum harmonic oscillator. The prefactors haven't been checked against measurements, and an error of 0.1 eV in a barrier changes a rate 49-fold at 25 °C and 5.6-fold at 400 °C.", "hopping, in the easiest direction": {"prefactor": "2.7e12, 2.7e12, 2.6e12, 2.6e12 (from vibrations of 1.6, 4.5 and 5.5 THz at the site, and 3.6 and 4.2 THz across the saddle)", "note": "The barrier is under 3 kT from 100 °C in r²SCAN+rVV10 and rev-vdW-DF2, and from 250 °C in PBEsol and HSE06. The motion is then no longer by separate hops, and the rate is only a scale.", "r²SCAN+rVV10": "9.1e10, 1.8e11, 3.8e11, 5.9e11", "rev-vdW-DF2": "8.4e10, 1.7e11, 3.7e11, 5.7e11", "PBEsol": "5.7e10, 1.2e11, 2.9e11, 4.8e11", "HSE06": "5.3e10, 1.2e11, 2.8e11, 4.6e11", "fastest_over_slowest": "1.7, 1.5, 1.4, 1.3"}, "hopping, in any other direction": {"prefactor": "2.7e12, 2.7e12, 2.7e12, 2.7e12 (from vibrations of 1.6, 4.5 and 5.5 THz at the site, and 3.5 and 4.3 THz across the saddle)", "r²SCAN+rVV10": "6.5e6, 8.7e7, 1.7e9, 8.7e9", "rev-vdW-DF2": "2.7e7, 2.7e8, 3.8e9, 1.6e10", "PBEsol": "3.8e3, 2.3e5, 2.4e7, 3.2e8", "HSE06": "2.6e8, 1.7e9, 1.4e10, 4.4e10", "fastest_over_slowest": "6.8e4, 7.3e3, 5.7e2, 1.4e2"}}, "routes_in_r²SCAN+rVV10": {"barrier for hopping, in the easiest direction": "The route runs along the dimer rows. On the corrected potential the route has 2 moves, of 2.0 and 1.8 Å, and advances by (2.7, 2.7) Å.", "barrier for hopping, in any other direction": "The route runs across the dimer rows. On the corrected potential the route has 2 moves, of 4.2 and 4.2 Å, and advances by (5.4, -5.4) Å."}, "sites_and_saddles_in_r²SCAN+rVV10": {"lowest site": {"nearest_neighbours_A": "1 Si at 2.69, 1 Si at 2.70, 2 H at 2.75, 1 Si at 2.86, 2 Si at 2.89", "height_over_the_clean_slab's_outermost_atom_A": -1.17, "most_displaced_atom_of_the_slab": "H, by 0.21 Å", "adatom's_Bader_charge_e": 0.59, "adatom's_Hirshfeld_moment_muB": 0.28, "cell's_moment_muB": 1.0, "highest_filled_and_lowest_empty_level_at_the_sampled_k_points_from_the_vacuum_eV": {"r²SCAN+rVV10": [-3.95, -3.62], "HSE06+D3(BJ)": [-3.93, -3.44]}, "atoms_around_the_adatom_A": "Al 0.00 0.00 0.00; Si 0.68 -2.21 -1.38; Si -2.21 0.69 -1.38; H 2.26 -1.00 1.21; H -1.00 2.26 1.21; Si -0.71 -0.70 -2.68; Si 2.57 -1.31 -0.22; Si -1.31 2.57 -0.22; Si 0.53 3.40 -1.43; Si 3.40 0.53 -1.43; Si 1.96 1.96 -2.67; H -3.64 -0.62 1.20; H -0.62 -3.64 1.20; Si -4.02 -0.24 -0.20; Si -0.24 -4.02 -0.20"}, "saddle of the hop in the easiest direction": {"energy_over_the_lowest_site_eV": 0.087, "nearest_neighbours_A": "2 Si at 2.71, 2 H at 2.92, 2 H at 3.07, 1 Si at 3.09", "height_over_the_clean_slab's_outermost_atom_A": -0.82, "most_displaced_atom_of_the_slab": "Si, by 0.06 Å", "adatom's_Bader_charge_e": 0.72, "adatom's_Hirshfeld_moment_muB": 0.0, "adatom's_rough_share_of_the_motion_along_the_path": 0.95, "atoms_around_the_adatom_A": "Al 0.00 0.00 0.00; Si -1.53 1.35 -1.78; Si 1.35 -1.53 -1.78; H -0.22 2.80 0.79; H 2.80 -0.22 0.79; H 0.05 -2.97 0.80; H -2.97 0.05 0.80; Si -0.08 -0.08 -3.09; Si -0.59 3.19 -0.61; Si 3.19 -0.59 -0.61; Si 0.42 -3.36 -0.60; Si -3.36 0.42 -0.60"}, "saddle of the hop in another direction": {"energy_over_the_lowest_site_eV": 0.333, "nearest_neighbours_A": "1 H at 2.23, 1 H at 2.26, 1 Si at 2.81, 1 Si at 2.82, 1 Si at 3.06", "height_over_the_clean_slab's_outermost_atom_A": 0.52, "most_displaced_atom_of_the_slab": "H, by 0.25 Å", "adatom's_Bader_charge_e": 0.48, "adatom's_Hirshfeld_moment_muB": 0.34, "cell's_moment_muB": 1.0, "highest_filled_and_lowest_empty_level_at_the_sampled_k_points_from_the_vacuum_eV": {"r²SCAN+rVV10": [-3.88, -3.63], "HSE06+D3(BJ)": [-3.86, -3.44]}, "adatom's_rough_share_of_the_motion_along_the_path": 0.8, "atoms_around_the_adatom_A": "Al 0.00 0.00 0.00; H 1.71 1.32 -0.59; H -1.34 -1.73 -0.58; Si 1.17 1.64 -1.97; Si -1.65 -1.18 -1.96; Si 0.26 -0.27 -3.03; H -0.89 3.66 -0.50; H -3.68 0.87 -0.50; Si -0.55 3.29 -1.91; Si -3.30 0.54 -1.91"}, "structure with a surface bond to H opened": {"found": "Apart from the search, by a relaxation that began with the atom inside such a bond. Here one Si–H bond has gone from 1.49 to 3.49 Å, with that H 1.60 Å from the adatom. Any other method relaxed this structure. The adatom then moved by 1.0 Å in rev-vdW-DF2 and 1.2 Å in PBEsol, so the methods' structures may differ.", "nearest_neighbours_A": "1 H at 1.60, 1 Si at 2.43", "height_over_the_clean_slab's_outermost_atom_A": 1.04, "most_displaced_atom_of_the_slab": "H, by 2.33 Å, with its neighbours 1 Al at 1.60 Å", "adatom's_Hirshfeld_moment_muB": 0.7, "atoms_around_the_adatom_A": "Al 0.00 0.00 0.00; H 1.08 0.86 0.82; Si 0.13 0.00 -2.43; H 2.21 -2.10 -1.06; Si 1.84 -1.72 -2.46; H -2.95 -2.36 -1.04; H 2.49 3.09 -1.04; Si -1.63 -0.96 -3.66"}}, "in_the_other_searches": {"rev-vdW-DF2": {"lowest site": {"nearest_neighbours_A": "1 Si at 2.78, 1 Si at 2.79, 3 H at 2.93, 1 H at 2.94, 1 Si at 3.23", "size_of_the_adatom's_moment_muB": 0.0}, "saddle of the easiest hop": {"nearest_neighbours_A": "1 Si at 2.82, 1 Si at 2.83, 2 H at 2.87, 2 Si at 2.96, 4 Si at 2.98", "size_of_the_adatom's_moment_muB": 0.17}}, "PBEsol": {"lowest site": {"nearest_neighbours_A": "2 Si at 2.78, 2 Si at 2.81, 2 H at 2.90, 4 Si at 2.93", "size_of_the_adatom's_moment_muB": 0.0}, "saddle of the easiest hop": {"nearest_neighbours_A": "1 H at 2.64, 1 H at 2.65, 2 Si at 2.72, 1 Si at 3.03, 1 Si at 3.04, 1 Si at 3.05", "size_of_the_adatom's_moment_muB": 0.0}}}, "clean_surface": {"band_edges_on_a_Γ_centred_2x2_mesh_from_the_vacuum_eV": {"r²SCAN+rVV10": [-5.19, -3.77], "HSE06+D3(BJ)": [-5.43, -3.59]}, "the_same_at_the_k_points_of_the_adatom's_runs,_which_can_miss_the_edges": {"r²SCAN+rVV10": [-5.24, -3.56], "HSE06+D3(BJ)": [-5.49, -3.37]}}, "free_atom": {"moment_muB": {"r²SCAN+rVV10": 1.0, "rev-vdW-DF2": 1.0, "PBEsol": 1.0, "HSE06+D3(BJ)": 1.0}}, "notes_on_the_results": {"doubts": ["The search's lowest site opens no bond of the surface's caps. A separate start, with the atom inside one of the surface's bonds to H, ended with one Si–H bond open, 0.15 eV lower in r²SCAN+rVV10. So any barriers are those of a metastable adatom (though in PBEsol the search's site stays the lower), and the barrier to that reaction wasn't calculated.", "In r²SCAN+rVV10 the saddle of the hop in the easiest direction has partly filled or nearly touching levels, so the energy and moment there may depend on the cell and the k-mesh, and no polaron was sought.", "For the saddle of the hop in the easiest direction and saddle of the hop in another direction, the program warned in HSE06+D3(BJ) that D3's coefficients switch near this geometry, which affects the adsorption energy.", "In HSE06+D3(BJ) the saddle of the hop in the easiest direction has partly filled or nearly touching levels, so the energy and moment there may depend on the cell and the k-mesh, and no polaron was sought."]}, "run_times": ["r²SCAN+rVV10 relaxation of a clean slab (80 atoms): 49 s on 16 vCPUs (AMD EPYC).", "search for sites and paths on the learned potential PET-MAD-S v1.6.0 (81 atoms): 194 s on 8 vCPUs (AMD EPYC).", "r²SCAN+rVV10 single points that steer the search in the DFT code, 8 runs (81 atoms): 42 to 142 s each on 16 vCPUs (AMD EPYC, Intel Xeon, Intel Xeon 6975P-C).", "search for sites and paths on the learned potential PET-MAD-S v1.6.0, corrected to the DFT points so far, 11 runs (81 atoms): 116 to 557 s each on 8 vCPUs (AMD EPYC, Intel Xeon).", "r²SCAN+rVV10 points that settle a minimum, and its search for lower states, in the DFT code (81 atoms): 143 s on 16 vCPUs (AMD EPYC).", "r²SCAN+rVV10 points that settle a saddle, and its search for lower states, in the DFT code, 3 runs (81 atoms): 183 to 316 s each on 16 vCPUs (AMD EPYC, Intel Xeon).", "r²SCAN+rVV10 single point of a clean slab, with the search for lower states, in the DFT code (80 atoms): 44 s on 16 vCPUs (AMD EPYC).", "r²SCAN+rVV10 states of a free atom in the DFT code (1 atoms): 249 s on 8 vCPUs (AMD EPYC).", "r²SCAN+rVV10 single point of a clean slab, for its band edges, in the DFT code (80 atoms): 6 s on one H200.", "r²SCAN+rVV10 points that settle a minimum, and its search for lower states, in the DFT code (81 atoms): 47 s on one H100.", "rev-vdW-DF2 relaxation of a clean slab, 2 runs (80 atoms): 25 to 51 s each on 16 vCPUs (AMD EPYC).", "rev-vdW-DF2 points that settle a minimum, and its search for lower states, in the DFT code (81 atoms): 41 s on one H100.", "PBEsol relaxation of a clean slab, 2 runs (80 atoms): 16 to 35 s each on 16 vCPUs (AMD EPYC).", "PBEsol points that settle a minimum, and its search for lower states, in the DFT code (81 atoms): 39 s on one H100.", "r²SCAN+rVV10 single points for the adatom's vibrations in the DFT code, 3 runs (81 atoms): 95 to 295 s each on 16 vCPUs (Intel Xeon, Intel Xeon 6975P-C).", "rev-vdW-DF2 single point of a clean slab, with the search for lower states, in the DFT code (80 atoms): 38 s on 16 vCPUs (AMD EPYC).", "rev-vdW-DF2 states of a free atom in the DFT code (1 atoms): 164 s on 8 vCPUs (AMD EPYC).", "rev-vdW-DF2 points that settle a minimum, and its search for lower states, in the DFT code, 2 runs (81 atoms): 164 to 292 s each on 16 vCPUs (Intel Xeon, Intel Xeon 6975P-C).", "rev-vdW-DF2 points that settle a saddle, and its search for lower states, in the DFT code, 3 runs (81 atoms): 160 to 391 s each on 16 vCPUs (AMD EPYC, Intel Xeon).", "rev-vdW-DF2 single points that steer the search in the DFT code, 7 runs (81 atoms): 49 to 110 s each on 16 vCPUs (AMD EPYC, AMD EPYC 9755, Intel Xeon, Intel Xeon 6975P-C).", "PBEsol single point of a clean slab, with the search for lower states, in the DFT code (80 atoms): 31 s on 16 vCPUs (AMD EPYC).", "PBEsol states of a free atom in the DFT code (1 atoms): 78 s on 8 vCPUs (AMD EPYC).", "PBEsol points that settle a minimum, and its search for lower states, in the DFT code, 2 runs (81 atoms): 82 to 360 s each on 16 vCPUs (AMD EPYC, Intel Xeon).", "PBEsol points that settle a saddle, and its search for lower states, in the DFT code, 3 runs (81 atoms): 159 to 320 s each on 16 vCPUs (AMD EPYC 9755, Intel Xeon 6975P-C).", "PBEsol single points that steer the search in the DFT code, 4 runs (81 atoms): 25 to 63 s each on 16 vCPUs (AMD EPYC, Intel Xeon).", "HSE06+D3(BJ) single point of a clean slab, with the search for lower states, in the DFT code (80 atoms): 23 s on one H200.", "HSE06+D3(BJ) states of a free atom in the DFT code (1 atoms): 80 s on 8 vCPUs (AMD EPYC).", "HSE06+D3(BJ) single point of a clean slab, for its band edges, in the DFT code (80 atoms): 9 s on one H200.", "HSE06+D3(BJ) single points, with the search for lower states, in the DFT code (81 atoms): 1,577 s on 32 vCPUs (Intel Xeon)."]}